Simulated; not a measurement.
{"formula": "C14H24Ag2F4O4S4", "space_group": "P-1", "property": "Seebeck coefficient against doping and temperature", "of": {"carriers": "electrons"}, "method": {"name": "Boltzmann equation at a constant relaxation time, on r²SCAN's bands with spin–orbit coupling and without rVV10", "program": "The DFT code and BoltzTraP2 26.3.1", "known_error": "In our only tests with gaps over 1 eV in r²SCAN, on three oxides and TiCoSb, whose gaps reach 2.2 eV, it fell short of all 14 measured coefficients, typically by a third. Our checks add no k-points between the lines that a note describes, so a value can occasionally be off by several times what they show, above all where many bands cross near an edge, as in a supercell."}, "notes": ["Each mass is that of one parabolic band with as many electrons and the same conductivity or Seebeck coefficient.", "The values without an axis are for grains of all orientations side by side. In so low a symmetry the axes are the conductivity's principal ones, which are found anew at each doping and temperature.", "While one sign of carrier conducts, the coefficient depends on how the relaxation time changes with energy, and not on its length. The second set of values has scattering in proportion to the density of states, which in doped crystals missed measurements by more, nearly always falling short, and sometimes had the wrong sign.", "The highest power factor is sought among the dopings of 10¹⁷ to 10²¹ per cm³ that give the coefficient the carriers' own sign, and leave the Fermi level within 0.5 eV of the gap.", "Doping only moves the Fermi level in the static crystal's bands, which is crude at 10²¹ per cm³. Phonon drag and polarons are left out, and whether the crystal can be so doped or so heated isn't calculated.", "The remaining notes are on the crystal's structure and ground state.", "r²SCAN+rVV10 puts Cu's and Ag's filled d levels too high, so such a compound's gap is typically 0.6 to 1.1 eV too narrow, and can close."], "caution": "Some of these results are doubtful; see the notes after them.", "structure": {"cell": {"a": 7.442, "b": 8.129, "c": 9.93, "alpha": 112.13, "beta": 107.23, "gamma": 94.25}, "sites": [["Ag", "2i", 0.0719, 0.1918, 0.0263], ["H", "2i", 0.0418, 0.5222, 0.3462], ["H", "2i", 0.0369, 0.3195, 0.3782], ["H", "2i", 0.1404, 0.6375, 0.1857], ["H", "2i", 0.2103, 0.5216, 0.5174], ["H", "2i", 0.2736, 0.5335, 0.0685], ["H", "2i", 0.3187, 0.7692, 0.8075], ["H", "2i", 0.2863, 0.5892, 0.8662], ["H", "2i", 0.3717, 0.9284, 0.3123], ["H", "2i", 0.4308, 0.6792, 0.424], ["H", "2i", 0.4554, 0.4374, 0.7046], ["H", "2i", 0.5146, 0.7454, 0.9488], ["H", "2i", 0.464, 0.1729, 0.7728], ["C", "2i", 0.1048, 0.0271, 0.5566], ["C", "2i", 0.1215, 0.1232, 0.7292], ["C", "2i", 0.1281, 0.4415, 0.3943], ["C", "2i", 0.2862, 0.6346, 0.1831], ["C", "2i", 0.3583, 0.7286, 0.9034], ["C", "2i", 0.3837, 0.8213, 0.2101], ["C", "2i", 0.4045, 0.5787, 0.3062], ["O", "2i", 0.0977, 0.0163, 0.7896], ["O", "2i", 0.1507, 0.2914, 0.7874], ["S", "2i", 0.2878, 0.8875, 0.0527], ["S", "2i", 0.2933, 0.3646, 0.2941], ["F", "2i", 0.1772, 0.8729, 0.5305], ["F", "2i", 0.2082, 0.1357, 0.5179]], "relaxed_in": "r²SCAN+rVV10", "starting_structure": "a measured one from the Crystallography Open Database"}, "values": {"net_doping_per_cm3": [1e+18, 1e+19, 1e+20, 1e+21], "seebeck_coefficient_microvolt_per_K": {"300 K": [-690, -492, -293, -89], "600 K": [-712, -514, -314, -99], "900 K": [-726, -527, -328, -117]}, "seebeck_coefficient_with_scattering_by_density_of_states_microvolt_per_K": {"300 K": [-663, -465, -268, -90], "600 K": [-715, -516, -317, -112], "900 K": [-737, -539, -340, -135]}, "seebeck_coefficient_by_axis_microvolt_per_K": {"best conducting": {"300 K": [-693, -495, -296, -91], "600 K": [-713, -515, -315, -98], "900 K": [-720, -521, -321, -104]}, "second": {"300 K": [-690, -492, -293, -86], "600 K": [-712, -514, -314, -99], "900 K": [-737, -538, -339, -137]}, "third": {"300 K": [-667, -469, -271, -77], "600 K": [-707, -508, -309, -100], "900 K": [-745, -546, -348, -152]}}, "conductivity_over_relaxation_time_1e18_per_ohm_m_s": {"300 K": [0.0033, 0.033, 0.32, 2.4], "600 K": [0.002, 0.02, 0.19, 1.5], "900 K": [0.0014, 0.014, 0.14, 1.1]}, "conductivity_over_relaxation_time_by_axis_1e18_per_ohm_m_s": {"best conducting": {"300 K": [0.0067, 0.066, 0.65, 5.0], "600 K": [0.004, 0.04, 0.39, 3.1], "900 K": [0.0029, 0.029, 0.28, 2.2]}, "second": {"300 K": [0.0023, 0.023, 0.22, 1.7], "600 K": [0.0014, 0.014, 0.13, 1.0], "900 K": [0.001, 0.0099, 0.097, 0.79]}, "third": {"300 K": [0.001, 0.01, 0.096, 0.61], "600 K": [0.00054, 0.0054, 0.052, 0.39], "900 K": [0.0004, 0.0039, 0.039, 0.31]}}, "fermi_level_above_the_conduction_band_bottom_eV": {"300 K": [-0.16, -0.1, -0.04, 0.04], "600 K": [-0.36, -0.24, -0.12, 0.01], "900 K": [-0.57, -0.4, -0.21, -0.01]}, "conductivity_mass_in_electron_masses": {"300 K": [8.5, 8.5, 8.8, 12], "600 K": [14, 14, 15, 19], "900 K": [20, 20, 20, 25]}, "seebeck_mass_in_electron_masses": {"300 K": [4.6, 4.6, 4.5, 3.1], "600 K": [2.7, 2.7, 2.6, 1.8], "900 K": [2.0, 2.0, 2.0, 1.4]}, "highest_power_factor_over_relaxation_time_1e10_W_per_m_K2_s": {"300 K": 3.6, "600 K": 2.6, "900 K": 2.2}, "doping_at_that_power_factor_per_cm3": {"300 K": 3e+20, "600 K": 3e+20, "900 K": 4e+20}, "seebeck_coefficient_at_that_power_factor_microvolt_per_K": {"300 K": -197, "600 K": -204, "900 K": -204}, "gap_of_these_bands_eV": 3.78}, "ground_state": {"method": "r²SCAN+rVV10", "program": "dft", "energy_above_hull_meV_per_atom": 183, "magnetic_order": "none"}, "notes_on_the_results": {"notes": ["The electrons are so heavy that they may hop rather than move in bands, which the calculation assumes.", "The bands have a gap of 3.78 eV, against a gap of 3.78 eV without spin–orbit coupling.", "Within 0.3 eV of their bottom, the conduction bands have minima at the zone-boundary point k = (0.5, 0, −0.5) (one valley). Here k is in the reciprocal axes of the conventional cell. Valleys with a barrier of under 15 meV between them count as one. Where two bands cross, the interpolation can make the crossing look like a valley.", "The sums count the calculated bands' states within 1.2 eV of the band edges, with BoltzTraP2's limit on the Fermi function's argument (fd._FD_XMAX) set to 60. For the second set, our script finds the mean squared velocity at each energy in bins of 0.005 meV, on up to eight randomly shifted k-meshes.", "BoltzTraP2 interpolated the bands from 242 k-points that symmetry leaves distinct, and misses further points near the edges by about 1 meV. The crystal's lattice planes lie up to 8.6 Å apart, so each k-point near a band edge was put on a line of 16 across the zone, at right angles to those planes. As a check, the sums were repeated with lines of half as many, and with a Fourier series that is smoother from one line to the next, each time with other random shifts. That changes the given tables of Seebeck coefficients and conductivities by 1% or less, with a coefficient's size taken as at least 86 μV/K and at most 500.", "The remaining notes are on the crystal's structure and ground state.", "Its volume ends 6% smaller than in the measured structure from which it began. The calculation leaves out thermal and zero-point expansion."]}, "run_times": {"this_property": ["r²SCAN single point, 2 runs (52 atoms): 10 s (3×3×3 k-mesh) and 32 s (96 k-points) on 16 vCPUs (AMD EPYC).", "r²SCAN single point with band energies, 2 runs (52 atoms, 3×3×3 k-mesh): 17 s (bands at 44 k-points) and 30 s (bands at 93 k-points) on 16 vCPUs (AMD EPYC).", "r²SCAN+SOC single point with band energies, 2 runs (52 atoms, 3×3×3 k-mesh): 39 s (bands at 50 k-points) and 97 s (bands at 47 k-points) on 16 vCPUs.", "r²SCAN+SOC single point with band energies (52 atoms, 3×3×3 k-mesh, bands at 191 k-points): 7.7 min on 16 vCPUs (Intel Xeon).", "BoltzTraP2, band interpolation and Boltzmann transport, 3 runs (52 atoms, 12 bands): from 15 s (122 irreducible k-points) to 20 s (242 irreducible k-points) on 4 vCPUs (AMD EPYC), summing to 51 s.", "BoltzTraP2, band interpolation and search for valleys (52 atoms, 12 bands, 57 irreducible k-points): 2 s on 4 vCPUs (AMD EPYC).", "Together these used 3.1 vCPU-hours."]}}